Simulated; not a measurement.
{"formula": "SrPt", "space_group": "Cmcm", "property": "optical response and colour of a metal", "method": {"name": "r²SCAN", "program": "dft", "known_error": "In our tests on 21 metals, its reflectance near 633 nm missed the measured one by 4 percentage points in the median, but by 19 to 28 in copper, TiN and AuAl₂, and in an earlier test by 38 in VN."}, "notes": ["The spectrum is that of independent particles, without local fields or spin–orbit coupling. The free electrons' damping isn't calculated, but taken as 0.1 eV. The transitions between bands are smeared by 0.1 eV, and their lifetimes, which would smooth peaks and dips, are left out.", "A reflectance is a flat surface's at normal incidence, and the colour is that of its mirror reflection in daylight. They and ε are means over polarisations. The film is free-standing and has that mean ε, and the sunlight is AM1.5G. The sphere is far smaller than the wavelength, and a value for a range is a mean over photon energy. The dip is the lowest clear local minimum from 390 to 750 nm, and its place is only rough.", "The lowest plasmon is taken as the first energy at which ε₁ rises through zero with an ε₂ under 2, or under 5 if that zero is sharp. The strongest peak of energy loss can lie far higher."], "caution": "The crystal's structure or ground state is in some doubt; see the notes after the results.", "structure": {"cell": {"a": 4.241, "b": 11.098, "c": 4.492}, "sites": [["Sr", "4c", 0, 0.1411, 0.25], ["Pt", "4c", 0, 0.429, 0.25]], "relaxed_in": "r²SCAN", "starting_structure": "a calculated one from the Alexandria database"}, "values": {"unscreened_plasma_energy_of_free_electrons_eV": 1.69, "least_unscreened_plasma_energy_over_polarisations_eV": 1.11, "polarisation_of_plasmon_and_onset": "along c", "lowest_plasmon_eV": 6.78, "interband_onset_eV": null, "reflectance_percent": {"450 nm": 45, "550 nm": 40, "633 nm": 41, "650 nm": 41}, "permittivity_at_633_nm": {"ε1": 5.1, "ε2": 12}, "dip_in_reflectance": {"wavelength_nm": 520, "reflectance_percent": 40}, "interband_ε2": {"0.5 eV": 28, "0.75 eV": 21, "1 eV": 17, "1.25 eV": 19, "1.5 eV": 18, "2 eV": 12, "3 eV": 12, "5 eV": 5.8}, "colour_CIELAB": {"L*": 70, "a*": 3, "b*": -5, "C*": 6}, "sunlight_absorbed_by_an_opaque_piece_percent": 55, "daylight_through_a_10_nm_film_percent": 36, "width_of_hyperbolic_range_eV": 0.0, "absorption_of_a_small_sphere_in_water_um2_per_um3": {"400 to 700 nm": 14, "700 to 1350 nm": 5.7}, "mean_interband_ε2_from_800_to_2500_nm": 20}, "ground_state": {"method": "r²SCAN", "program": "dft", "energy_above_hull_meV_per_atom": 34, "magnetic_order": "none"}, "notes_on_the_results": {"notes": ["The free electrons' plasma energy is 1.69 eV (1.1 along a, 1.7 along b and 2.1 along c). The plasmon is given for light polarised along c, where the crystal conducts best. That polarisation's ε₁ first rises through zero at 0.35 eV, but with an ε₂ of 69 that is too damped to count as a plasmon. The lowest zero that is sharp, or has little loss, is the plasmon at 6.78 eV. By axis, the lowest plasmons are: none under 8 eV (a zero at 0.19 eV is too damped) along a, 7.80 eV (a zero at 0.30 eV is too damped) along b and 6.78 eV (a zero at 0.35 eV is too damped) along c.", "Up to 8 eV, the mean ε₂ of the transitions between bands has a local peak of 14 at 2.8 eV. For light polarised along c, the ε₂ of the transitions between bands is already over 1 at 0.3 eV, the lowest energy that is looked at, so no onset is given. A clear window, in which it stays under 1 just above the plasmon, is looked for only where the plasmon lies under 5 eV.", "At 633 nm, by axis, ε is 9.6 + 11i along a, 6.4 + 8.1i along b and −0.57 + 16i along c. Depending on the polarisation, it reflects 39% along a, 32% along b and 51% along c, a contrast of 18 points by the unrounded values.", "The absorption of a small sphere of it in water has no strong, clear peak between 0.5 and 5 eV, but rises to 91 μm² per μm³ by 5 eV. The sphere's plasmon needs ε₁ near −3.5 and a small ε₂.", "From 2.53 eV to 4.27 eV, ε₁ is negative for one polarisation and positive for another, and that is the widest of several such stretches. But to count as hyperbolic it has to be larger in size than ε₂ in both, and no such range is 0.05 eV wide. Within that stretch it comes nearest at 2.89 eV, where ε is 3.8 + 12i along a, 5.5 + 13i along b and −7.4 + 16i along c.", "The remaining notes are on the crystal's structure and ground state.", "The crystal lies 34 meV per atom above another structure of this formula, one built by analogy with a form of BaPt, in space group P6_3/mmc."]}, "run_times": {"this_property": ["r²SCAN single point with independent-particle optics (4 atoms, 560 k-points, 140-point k-mesh for the optics, 79 bands, k·p interpolation between the k-points): 68 s on 4 vCPUs (Intel Xeon)."]}}